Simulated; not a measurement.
{"formula": "Ba8ZrTi7O24", "space_group": "I4mm", "property": "spontaneous polarisation and its reversal", "method": {"name": "r²SCAN, by the Berry phase along a path from a relaxed non-polar structure, at 0 K", "program": "The DFT code, with our own scripts for that structure, the path, the branch and the barrier", "known_error": "In our tests on 22 ferroelectric phases, the polarisation at 0 K was typically 28% from the one measured at finite temperature and usually too high, by half or more in all five with barriers under 5 meV per atom. At worst it was 6.6 times the measured one in SrBi₂Ta₂O₉ and 3.5 times in Sn₂P₂S₆, or 1.9 and 2.3 times other published values, which we took up only after seeing those misses. No measurement tests the barrier or the field."}, "notes": ["The polarisation is the change from the reference, a non-polar structure halfway to the reversed crystal, on the one branch that the Berry phase follows over 6 points of a path from there to the crystal, which are interpolated and not relaxed. It is the charge that this route carries, and one that moves other atoms, or turns whole molecules, can give another size or the opposite sign.", "The reference was relaxed with its symmetry held, and is given with its own axes, origin and order of sites.", "The shifts of the crystal's sites run from the reference to the crystal, and are measured from the mean of the O atoms.", "The reference is the top of the path. Another route could be easier.", "The ideal field comes from the path's steepest slope of the energy against the polarisation, with the whole crystal turning over at once. Real crystals switch at far lower fields, by moving the walls between domains, if they don't break down first.", "The remaining notes are on the crystal's structure and ground state.", "The gap in r²SCAN is typically 20 to 30% too narrow, by our tests."], "values": {"spontaneous_polarisation_μC_per_cm2": 33.9, "switching_barrier_upper_bound_meV_per_atom": 5.3, "polar_well_depth_upper_bound_meV_per_atom": 5.3, "ideal_switching_field_upper_bound_MV_per_cm": 3.0, "its_components_along_the_axes_μC_per_cm2": {"c": 33.9}, "quanta_between_branches_μC_per_cm2": {"c": 49.9}, "shifts_along_the_polarisation_Å": {"Ba1": 0.1, "Ba2": 0.1, "Zr": 0.1, "Ti1": 0.18, "Ti2": 0.16, "Ti3": 0.11, "Ti4": 0.2, "Ti5": 0.18, "O1": -0.02, "O2": 0.03, "O3": -0.01, "O4": -0.08, "O5": -0.05, "O6": -0.05, "O7": 0.03, "O8": 0.03, "O9": 0.01, "O10": -0.01}, "reference_band_gap_eV": 2.21, "reference_energy_above_the_crystal_meV_per_atom": 5.3, "reference_structure": {"space_group": "I4/mmm", "cell": {"a": 8.044, "c": 16.079}, "sites": [["Ba", "16m", 0.247, 0.247, 0.3737], ["Zr", "2a", 0, 0, 0], ["Ti", "2b", 0, 0, 0.5], ["Ti", "4c", 0, 0.5, 0], ["Ti", "4d", 0, 0.5, 0.25], ["Ti", "4e", 0, 0, 0.2504], ["O", "4e", 0, 0, 0.1305], ["O", "4e", 0, 0, 0.3758], ["O", "8g", 0, 0.5, 0.1259], ["O", "8i", 0.2588, 0, 0], ["O", "8j", 0.2508, 0.5, 0], ["O", "16n", 0, 0.2501, 0.251]]}}, "structure": {"cell": {"a": 8.01, "c": 16.438}, "sites": [["Ba", "8c", 0.2455, 0.2455, 0], ["Ba", "8c", 0.2481, 0.2481, 0.2528], ["Zr", "2a", 0, 0, 0.6266], ["Ti", "2a", 0, 0, 0.1312], ["Ti", "2a", 0, 0, 0.3795], ["Ti", "2a", 0, 0, 0.8773], ["Ti", "4b", 0, 0.5, 0.1321], ["Ti", "4b", 0, 0.5, 0.381], ["O", "2a", 0, 0, 0.2433], ["O", "2a", 0, 0, 0.4918], ["O", "2a", 0, 0, 0.7503], ["O", "2a", 0, 0, 0.9914], ["O", "4b", 0, 0.5, 0.2431], ["O", "4b", 0, 0.5, 0.4911], ["O", "8d", 0.2487, 0, 0.1222], ["O", "8d", 0.2489, 0, 0.3712], ["O", "8d", 0.2512, 0, 0.8719], ["O", "8d", 0.2592, 0, 0.6199]], "relaxed_in": "r²SCAN", "starting_structure": "an ordered model of a disordered alloy, made by putting other elements into a structure from the Materials Project or the Crystallography Open Database and relaxing it with the learned potential PET-OMat"}, "ground_state": {"method": "r²SCAN", "program": "dft", "energy_above_hull_meV_per_atom": 5, "magnetic_order": "none"}, "notes_on_the_results": {"notes": ["The path has a gap at every point that was calculated."]}, "run_times": {"this_property": ["r²SCAN relaxation (40 atoms, 16 k-points, 6 steps): 11 s on 16 vCPUs (AMD EPYC).", "r²SCAN single point (40 atoms, 75 k-points): 10 s on 16 vCPUs (AMD EPYC).", "r²SCAN single point with band energies, 2 runs (40 atoms, 16 k-points): 9 s (bands at 10 k-points) and 19 s (bands at 37 k-points) on 16 vCPUs (AMD EPYC).", "r²SCAN single point with Berry-phase polarisation, 6 runs (40 atoms, 3×3×3 k-mesh): 84 s to 1.9 min each on 4 vCPUs (AMD EPYC), summing to 11 min.", "Together these used 57 vCPU-minutes."]}}